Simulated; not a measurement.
{"formula": "Ba2SrCa6", "space_group": "C2/m", "property": "plasma frequency and Fermi velocity", "method": {"name": "r²SCAN", "program": "The DFT code and BoltzTraP2 26.3.1", "known_error": "In our tests on 28 metals, its plasma frequencies missed the measured ones by 13% in the median and were mostly too high, most of all in the magnets Fe and FeSn, at 1.7 and 2.6 times the measured."}, "notes": ["BoltzTraP2 interpolated the bands from 414 irreducible k-points. The sums over the Fermi surface are at 300 K, without spin–orbit coupling. The plasma frequency is Drude's, unscreened. All electrons are taken to have one mean free path λ, which isn't calculated. Correlations that make electrons heavier are left out.", "These are the figures of the magnetic order that is given, and can change much with that order."], "caution": "The crystal's structure or ground state is in some doubt; see the notes after the results.", "structure": {"cell": {"a": 20.751, "b": 4.193, "c": 10.529, "beta": 102.44}, "sites": [["Ba", "4i", 0.4233, 0, 0.6321], ["Sr", "2a", 0, 0, 0], ["Ca", "4i", 0.1058, 0, 0.7265], ["Ca", "4i", 0.251, 0, 0.3418], ["Ca", "4i", 0.3223, 0, 0.9642]], "relaxed_in": "r²SCAN", "starting_structure": "a calculated one from the Alexandria database"}, "values": {"plasma_frequency_eV": 1.69, "rms_fermi_velocity_1e5_m_per_s": 2.66, "resistivity_times_mean_free_path_1e-16_ohm_m2": 50.2, "lowest_plasma_frequency_eV": 1.49, "highest_plasma_frequency_eV": 1.84, "resistivity_times_mean_free_path_along_best_axis_1e-16_ohm_m2": 37.9, "resistivity_times_mean_free_path_along_worst_axis_1e-16_ohm_m2": 64.8}, "ground_state": {"method": "r²SCAN", "program": "dft", "energy_above_hull_meV_per_atom": 18, "magnetic_order": "ferromagnetic", "kind_of_order_is_decided_in_this_method": false}, "notes_on_the_results": {"notes": ["The plasma frequency is 1.84 eV along b, 1.72 at 21° from [10−1] and 1.49 at 16° from [101], with a root mean square of 1.69.", "The resistivity times λ is 37.9 × 10⁻¹⁶ Ω m² along b, 55.5 at 24° from [10−1] and 64.8 at 12° from [101], with a harmonic mean of 50.2.", "The mean plasma frequency is 1.38 eV for the majority spin and 0.98 eV for the minority spin, which add in squares. In these sums the two spins have 0.35 and 0.42 states per eV and atom, with root-mean-square velocities of 3.21 and 2.09 × 10⁵ m/s. With one relaxation time, the current's spin polarisation is 32%, in favour of the majority spin.", "The remaining notes are on the crystal's structure and ground state.", "DFT often gives a metal weak moments that the real one lacks, so this one's may not be real."]}, "run_times": {"this_property": ["r²SCAN single point with band energies, 5 runs (9 atoms, 192 k-points, spin-polarised): from 98 s (bands at 60 k-points) to 2.3 min (bands at 320 k-points) on 16 vCPUs (AMD EPYC), summing to 9.2 min.", "BoltzTraP2, band interpolation and Boltzmann transport, 3 runs (9 atoms, 16 bands): from 3 s (60 irreducible k-points) to 4 s (414 irreducible k-points) on 4 vCPUs (AMD EPYC), summing to 10 s.", "Together these used 2.5 vCPU-hours."]}}